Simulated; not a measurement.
{"formula": "MnAl2Se2S2", "space_group": "C2", "property": "surface energy and band edges", "of": {"face": "(0 0 1)", "terminations": ["half a plane of AlSe2, with S at 1.91 Å beneath it as cut", "half a plane of AlSe2, with S at 1.91 Å beneath it as cut"]}, "method": {"name": "r²SCAN on a slab", "program": "dft"}, "notes": ["The cut leaves half of one plane on each side, and a face that ends in a whole plane can have very different values.", "The cut breaks 2.4 Al–S (2.27 Å), 2.4 Al–Se (2.39 Å) and 2.4 Mn–Se (2.55 Å) bonds per nm², for the two new faces together.", "The slab's two sides end in the same planes, but their atoms may lie differently, so its energy and stress are their means, and any pair of numbers has one for each.", "The slab is bare and stoichiometric. A learned potential (PET-OMat) chose its cut.", "The remaining notes are on the crystal's structure and ground state.", "r²SCAN can choose the wrong magnetic order, or give one to a crystal that really has none."], "caution": "Some of these results are doubtful; see the notes after them.", "structure": {"cell": {"a": 7.838, "b": 10.487, "c": 5.538, "beta": 133.85}, "sites": [["Mn", "2a", 0, 0, 0], ["Al", "2a", 0, 0.5057, 0], ["Al", "2b", 0, 0.2635, 0.5], ["Se", "4c", 0.2343, 0.6416, 0.4818], ["S", "4c", 0.2249, 0.3796, 0.9786]], "relaxed_in": "r²SCAN", "starting_structure": "a calculated one from the Open Quantum Materials Database", "slab": {"atoms": 70, "thickness_A": 20.0, "surface_cell": {"a": 6.55, "b": 12.87, "gamma": 77.3}}}, "values": {"mean_surface_energy_J_per_m2": null, "ionisation_energy_eV": null, "electron_affinity_eV": null}, "ground_state": {"method": "r²SCAN", "program": "dft", "energy_above_hull_meV_per_atom": 5, "magnetic_order": "antiferromagnetic"}, "notes_on_the_results": {"notes": ["As cut, the slab has an electric field inside, from a polar cut or from charge that passes between its sides, and it wasn't relaxed. Another termination of this face needn't have one. Such a field tilts a slab's levels, and makes its energy depend on its thickness. So its figures are unreliable, and none is given as a value.", "The remaining notes are on the crystal's structure and ground state.", "Without a U, the gap in r²SCAN of a compound with moments on an open d shell can be several times too narrow."], "on_the_method": {"known_error": "None applies, since it gives no value."}}, "run_times": {"this_property": ["The learned potential PET-OMat, first guess at the structure, which DFT may not use (14 atoms): 11 s on 4 vCPUs (AMD EPYC).", "The learned potential PET-OMat, screening and relaxations of candidate slabs, 6 runs (at most 96 atoms): from 89 s (1 face) to 4.8 min (14 faces) on 16 vCPUs (AMD EPYC), summing to 14 min.", "r²SCAN single point, 29 runs (spin-polarised): from 9 s (14 atoms, 40 k-points) to 9.8 min (70 atoms, 45 k-points, cell with vacuum) on 16 vCPUs (AMD EPYC), summing to 67 min.", "r²SCAN relaxation in a fixed cell, 4 runs (spin-polarised, cell with vacuum): from 99 s (84 atoms, 2 k-points, 6 steps) to 3.6 min (84 atoms, 4 k-points, 8 steps) on 16 vCPUs (AMD EPYC), summing to 9.8 min.", "r²SCAN single point with band energies, 2 runs (bands at 14 k-points, spin-polarised, cell with vacuum): 6.2 min (84 atoms, 9 k-points) and 8.7 min (126 atoms, 4 k-points) on 16 vCPUs (AMD EPYC).", "r²SCAN single point with band energies (14 atoms, 24 k-points, bands at 1 k-point, spin-polarised): 13 s on 4 vCPUs (AMD EPYC).", "HSE06 single point with band energies (14 atoms, 24 k-points, bands at 5 k-points, spin-polarised): 49 s on 16 vCPUs (AMD EPYC).", "HSE06 single point, 2 runs (spin-polarised, cell with vacuum): 5.5 min (56 atoms, 4 k-points) and 6.7 min (84 atoms, 2 k-points) on 16 vCPUs (AMD EPYC).", "Together these used 31 vCPU-hours.", "These runs were for 7 cuts of its faces together."]}}